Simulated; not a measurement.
{"material": "amorphous Nb₂O₅", "defect": "interstitial H", "method": "These results are calculated by density functional theory, in the hybrid HSE06 unless a key names another functional. The film is modelled by 6 periodic cells, with no surface, which were chosen from 8 for a low energy and a wide gap. First the learned potential PET-MAD-S 1.6 quenched them from the melt at about 60 K/ps, with springs to keep hot anions from pairing. r²SCAN then aged each by keeping whichever of over 100 local disturbances lowered it, and r²SCAN+rVV10 relaxed it to zero stress. Plain r²SCAN then relaxed its atoms once more. Each site is a random hollow of a cell. The film only relaxes about the defect, and isn't melted or annealed with it, so an impurity that was there during growth may be bonded otherwise. The search can move the defect by a bond or more, and to another place at each charge. Our plane-wave PAW DFT code relaxed each charge at fixed volume and spin, first in r²SCAN (500 eV) from distorted starts and from the neighbouring charges' structures, and then in HSE06 (450 eV) from the best of those, at Γ. Spin–orbit coupling and zero-point motion are left out. Charged cells have Kumagai and Oba's correction, and vertical levels that of Gake et al., both in our own code, with the film's dielectric constants from perturbation theory in r²SCAN, at Γ in one to three of its cells. A carrier that is trapped away from the defect gets a point charge of its own, even in a neutral cell. Where such a neutral has one pair and no spin, the defect's point charge is shifted by the dipole of the ions' moves. With a distant carrier the correction is rough, and can be off by more than the error stated below.", "known_error": "In our tests, mostly on vacancies, H and main-group guests in oxides and nitrides, a site's thermodynamic level in HSE06 moved by 0.05 eV in VASP at the same structures (root mean square), by 0.2 in a cell four times as large, and by 0.2 with 60% more starts, which moved a mean of six sites by 0.1. Most hardly moved, and a few by 1 eV or more. Those starts moved HSE06's vertical levels by 0.4 eV, and formation energies in both HSE06 and r²SCAN by 0.2, apart from two sites in Si₃N₄. Where we compared them, HSE06's gaps of such cells lay from about 1.5 eV under measured ones (SiO₂ and AlN) to about 1 over (Nb₂O₅), so whether a level near an edge is in a real film's gap isn't settled.", "check_against_measurements": "In HSE06, eleven vertical levels in amorphous oxides were 0.9 eV from measured absorption, photoemission and detrapping energies (root mean square), which misses our bar of 0.6, though an absorption also has the attraction that these leave out. The error in a change was 1.2 eV, against 2.1 for predicting none. HSE06's thermodynamic levels in two silicate glasses failed against redox potentials in melts: under 80% of pairs were in order, and changes were worse than predicting none. A melt compensates each charge and these cells don't, and the errors follow the defect's charge, by about 1 eV for each unit.", "warnings": ["Some of these results are doubtful; see the notes after them."], "definitions": "A level is the Fermi level at which two relaxed charges are equal in energy, whatever barrier lies between them. A vertical level keeps the atoms of its first charge, and has no attraction between electron and hole. Each method's edges are its own highest filled and lowest empty levels of the same cell with nothing added. They can be tail states, and they and the film's own traps can lie on the miscoordinated atoms that a fast quench leaves. U is the level at which a charge gains an electron less that at which it loses one. It is given only at sites where every carrier is on or beside the defect, so its mean needn't be the difference of the mean levels. A carrier counts as spread if under about half of it lies in a sphere of 15 atoms' volume. So small a cell can't hold a shallow, hydrogen-like state. A state with no unpaired electron is spin-restricted. Each method has its own state of each charge, which is the lowest that it found before any correction, except that one with a spread carrier has to be 0.7 eV lower to count, and one with a carrier trapped elsewhere 0.5 eV. Charges that weren't tried can be lower, as the film itself can trap further carriers. A bond is any contact within 0.45 Å of the covalent radii's sum that no third atom bridges at over 80°. But two cations, or two anions, that have two N or O neighbours in common count as bonded only if they share a filled orbital near the gap. Formation energies have the Fermi level at the method's own valence edge, and exchange atoms with H₂ molecules. They leave out what the glass itself gained, where undoing the defect shows a gain. An atom's spin or share is that in its Voronoi cell. Where a state lists contacts between the film's cations, two that have an N or O neighbour in common appear only if they share a filled orbital near the gap. A real bond can be missing from that list.", "charges_tried": ["+1", "0", "−1"], "site": "6 of 6", "place_angstrom": [5.09, 4.92, 6.78], "the_host_cells_atoms_by_number_of_bonds_in_r2scan": {"Nb": {"5": 9, "6": 20, "7": 1}, "O": {"2": 53, "3": 22}}, "structure_before_relaxing_made_from_the_r2scan_host": {"lattice_angstrom": [[11.808, 0.078, 0.172], [0.081, 12.061, 0.189], [0.17, 0.193, 11.564]], "positions_angstrom": {"Nb1": [1.4, 2.1, 8.36], "Nb2": [10.5, 6.53, 1.92], "Nb3": [9.65, 1.28, 10.69], "Nb4": [4.35, 5.59, 1.29], "Nb5": [10.53, -0.18, 7.41], "Nb6": [2.66, 8.62, 11.53], "Nb7": [7.25, 11.59, 5.54], "Nb8": [3.78, 3.42, 11.04], "Nb9": [8.13, 6.07, 8.19], "Nb10": [0.38, 10.86, 0.09], "Nb11": [7.42, 11.78, 2.17], "Nb12": [10.66, 3.67, 7.76], "Nb13": [3.9, 12.07, 6.89], "Nb14": [3.47, 6.8, 9.14], "Nb15": [1.7, 10.19, 8.16], "Nb16": [0.68, 6.82, 7.58], "Nb17": [5.21, 10.24, 10.02], "Nb18": [7.76, 9.81, 8.14], "Nb19": [9.31, 5.23, 4.68], "Nb20": [3.85, 11.84, 0.8], "Nb21": [2.68, 10.87, 4.25], "Nb22": [6.18, 6.66, 3.49], "Nb23": [5.4, 8.5, 6.5], "Nb24": [10.26, 8.27, 10.38], "Nb25": [0.39, 8.08, 4.06], "Nb26": [10.78, 11.49, 3.69], "Nb27": [6.91, 3.83, 10.69], "Nb28": [8.99, 3.09, 1.9], "Nb29": [7.23, 8.33, 1.03], "Nb30": [9.76, 2.01, 5.07], "O31": [9.65, 0.31, 9.01], "O32": [8.76, 11.16, 7.08], "O33": [6.53, 8.37, 2.99], "O34": [4.56, 5.55, 3.13], "O35": [7.86, 4.0, 0.78], "O36": [9.3, 9.25, 8.92], "O37": [8.95, 4.15, 8.1], "O38": [3.13, 1.52, 7.48], "O39": [3.54, 11.09, 2.6], "O40": [8.52, 8.05, 11.17], "O41": [2.12, 8.45, 7.82], "O42": [8.92, 11.32, 3.78], "O43": [4.06, 8.52, 9.94], "O44": [11.63, 10.32, 7.73], "O45": [5.38, 2.93, 10.02], "O46": [1.07, 11.57, 3.88], "O47": [8.59, 12.14, 0.4], "O48": [10.52, 1.47, 3.41], "O49": [10.65, 0.1, 5.48], "O50": [1.2, 9.24, 1.0], "O51": [8.76, 3.35, 3.97], "O52": [7.39, 7.77, 7.79], "O53": [10.42, 3.85, 5.63], "O54": [1.55, 10.18, 10.07], "O55": [5.68, 9.51, 8.2], "O56": [1.85, -0.2, 0.31], "O57": [0.6, 7.28, 5.76], "O58": [7.88, 1.55, 2.22], "O59": [11.63, 7.89, 9.05], "O60": [11.06, 9.59, 4.28], "O61": [0.93, 3.16, 7.03], "O62": [9.0, 7.5, 2.02], "O63": [0.61, 0.41, 8.04], "O64": [2.15, 5.81, 8.1], "O65": [5.83, 7.07, 5.28], "O66": [11.31, 5.48, 7.65], "O67": [4.27, 9.58, 5.63], "O68": [11.33, 2.8, 9.3], "O69": [7.06, 9.7, 6.09], "O70": [6.43, 11.58, 3.91], "O71": [2.22, 11.02, 6.42], "O72": [6.16, 9.24, 11.4], "O73": [7.09, 10.8, 9.58], "O74": [10.04, 2.34, 0.6], "O75": [3.72, 12.33, 5.03], "O76": [10.76, 6.7, 0.09], "O77": [7.69, 5.64, 3.65], "O78": [3.58, 10.91, 8.48], "O79": [8.21, 2.59, 10.23], "O80": [10.92, 9.77, 11.18], "O81": [10.13, 4.73, 2.36], "O82": [9.44, 6.61, 9.2], "O83": [2.89, 4.44, 0.81], "O84": [3.63, 1.73, 0.57], "O85": [8.56, 5.84, 6.23], "O86": [6.29, 6.77, 12.87], "O87": [10.43, 6.61, 4.22], "O88": [5.85, 12.08, 6.72], "O89": [8.09, 1.23, 5.4], "O90": [7.86, 10.03, 1.57], "O91": [5.8, 11.97, 1.4], "O92": [12.19, 7.25, 2.57], "O93": [4.55, 7.18, 7.61], "O94": [3.89, 10.16, 11.7], "O95": [3.44, 7.24, 1.1], "O96": [5.35, 4.08, 0.52], "O97": [11.53, 12.59, 11.05], "O98": [1.99, 9.0, 4.07], "O99": [11.13, 11.21, 1.91], "O100": [4.16, 5.46, 10.14], "O101": [2.41, 2.93, 9.84], "O102": [6.97, 5.29, 9.54], "O103": [1.99, 7.28, 10.41], "O104": [4.86, 12.02, 10.57], "O105": [10.28, 1.85, 7.01], "H106": [5.09, 4.92, 6.78]}}, "gap_in_hse06_ev": 4.32, "gap_in_r2scan_ev": 3.23, "levels": [{"charges": "+1/0", "above_valence_edge_in_hse06_ev": 3.87, "below_conduction_edge_in_hse06_ev": 0.45, "above_valence_edge_in_r2scan_ev": 3.46, "notes_on_hse06": ["Here the spin changes on the atoms beside the H, and hardly on the H itself."]}, {"charges": "0/−1", "above_valence_edge_in_hse06_ev": 4.16, "below_conduction_edge_in_hse06_ev": 0.16, "above_valence_edge_in_r2scan_ev": 3.02, "notes_on_hse06": ["Here the spin changes on the atoms beside the H, and hardly on the H itself."]}], "vertical_levels": [{"from_charge": "0", "to_charge": "+1", "above_valence_edge_in_hse06_ev": 2.88, "below_conduction_edge_in_hse06_ev": 1.44}, {"from_charge": "−1", "to_charge": "0", "above_valence_edge_in_hse06_ev": 2.88, "below_conduction_edge_in_hse06_ev": 1.44}], "u_by_charge_in_hse06_ev": {"0": 0.29}, "states_in_hse06": [{"charge": "+1", "unpaired_electrons": 0, "carriers": "on or beside the defect", "lowest_of_the_charges_tried_at_fermi_levels": "below 3.87 eV", "formation_energy_in_hse06_ev": -3.58, "formation_energy_in_r2scan_ev": -2.81, "correction_included_in_hse06_ev": 0.06, "bonds_of_the_added_H": "O at 0.98 Å", "other_minima": [{"uncorrected_energy_over_this_in_hse06_ev": 0.16, "unpaired_electrons": 0}], "unpaired_electrons_tried_in_either_method": [0], "starts": {"HSE06": 3, "r²SCAN": 25}, "largest_force_ev_per_angstrom": 0.019, "relaxed_positions_of_atoms_that_moved_over_0.15_angstrom": {"Nb7": [7.19, 11.66, 5.69], "O42": [9.07, 11.38, 3.47], "O45": [5.4, 2.72, 10.04], "O70": [6.59, 11.6, 3.98], "O99": [11.36, 11.2, 1.92], "O100": [4.1, 5.33, 9.98], "H106": [5.42, 1.74, 9.97]}}, {"charge": "0", "unpaired_electrons": 1, "carriers": "on or beside the defect", "lowest_of_the_charges_tried_at_fermi_levels": "above 3.87 eV and below 4.16 eV", "formation_energy_in_hse06_ev": 0.28, "formation_energy_in_r2scan_ev": 0.65, "bonds_of_the_added_H": "O at 0.99 Å", "atoms_with_most_spin": [{"atom": "Nb8", "spin": 0.65, "from_the_added_atom_angstrom": 2.7, "bonds": "O at 1.87, O at 1.96, O at 1.97, O at 2.17, O at 2.17, O at 2.18 Å"}], "other_minima": [{"uncorrected_energy_over_this_in_hse06_ev": 0.12, "unpaired_electrons": 1, "carriers": "some trapped elsewhere in the film"}, {"uncorrected_energy_over_this_in_hse06_ev": 0.23, "unpaired_electrons": 1}], "unpaired_electrons_tried_in_either_method": [1], "starts": {"HSE06": 5, "r²SCAN": 31}, "largest_force_ev_per_angstrom": 0.032, "relaxed_positions_of_atoms_that_moved_over_0.15_angstrom": {"O42": [9.0, 11.34, 3.64], "O45": [5.47, 2.65, 10.08], "O96": [5.3, 4.13, 0.38], "H106": [5.45, 1.66, 10.07]}}, {"charge": "−1", "unpaired_electrons": 0, "lowest_of_the_charges_tried_at_fermi_levels": "above 4.16 eV", "formation_energy_in_hse06_ev": 4.44, "formation_energy_in_r2scan_ev": 3.68, "correction_included_in_hse06_ev": 0.01, "bonds_of_the_added_H": "O at 1.00 Å", "other_minima": [{"uncorrected_energy_over_this_in_hse06_ev": -0.04, "unpaired_electrons": 2, "carriers": "some trapped elsewhere in the film"}, {"uncorrected_energy_over_this_in_hse06_ev": 0.09, "unpaired_electrons": 0}, {"uncorrected_energy_over_this_in_hse06_ev": 0.14, "unpaired_electrons": 2, "carriers": "some trapped elsewhere in the film"}, {"uncorrected_energy_over_this_in_hse06_ev": 0.16, "unpaired_electrons": 0}], "unpaired_electrons_tried_in_either_method": [0, 2], "starts": {"HSE06": 5, "r²SCAN": 23}, "largest_force_ev_per_angstrom": 0.015, "relaxed_positions_of_atoms_that_moved_over_0.15_angstrom": {"Nb1": [1.59, 2.18, 8.18], "Nb3": [9.44, 1.2, 10.71], "Nb4": [4.17, 5.53, 1.24], "Nb8": [3.97, 3.54, 10.85], "Nb12": [10.82, 3.72, 7.71], "Nb13": [4.02, 11.97, 6.81], "Nb19": [9.12, 5.14, 4.72], "Nb20": [3.76, 11.97, 0.75], "Nb21": [2.6, 11.08, 4.2], "Nb25": [0.56, 8.24, 4.03], "O37": [9.16, 4.18, 8.23], "O38": [3.28, 1.44, 7.34], "O39": [3.43, 11.32, 2.56], "O45": [5.49, 2.39, 10.08], "O46": [1.01, 11.79, 3.87], "O47": [8.45, 12.01, 0.41], "O55": [5.78, 9.47, 8.3], "O57": [0.63, 7.43, 5.69], "O61": [1.08, 3.17, 6.82], "O62": [8.9, 7.38, 2.06], "O65": [5.66, 7.07, 5.25], "O66": [11.37, 5.55, 7.47], "O67": [4.45, 9.67, 5.88], "O68": [11.66, 2.95, 9.17], "O74": [9.95, 2.2, 0.59], "O77": [7.5, 5.52, 3.71], "O79": [8.13, 2.43, 10.21], "O81": [10.07, 4.66, 2.19], "O82": [9.39, 6.56, 9.34], "O85": [8.4, 5.69, 6.3], "O87": [10.22, 6.45, 4.21], "O90": [7.78, 9.97, 1.71], "O92": [12.12, 7.23, 2.71], "O98": [2.15, 9.16, 3.99], "O101": [2.68, 3.05, 9.52], "O102": [6.88, 5.14, 9.38], "H106": [5.48, 1.39, 10.09]}}], "notes_on_the_results": {"warnings": ["A later check found that this learned potential's quench tends to leave Nb₂O₅ too open. We haven't tested how that affects the defects."]}}